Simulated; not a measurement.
{"formula": "C5H10ClN3", "space_group": "P2_1/c", "property": "orbital make-up of the electronic states", "method": {"name": "r²SCAN+rVV10, with Löwdin's projections of the states", "program": "our DFT code", "known_error": "In our tests on 61 crystals, our DFT code and VASP agreed within 0.05 eV on a centre and 1 point on a share nine times in ten, but another choice of orbitals often changes a share by 10 to 60% of itself, and typically moves a centre by 0.1 eV, or by 0.3 for an early metal's d and 0.7 for a metal's p."}, "notes": ["Our DFT code projects the states on free atoms' orbitals, made orthogonal by Löwdin's method, and our own script averages over energy, so counts and shares are approximate.", "A shell's centre is the mean energy of the middle 80% of its filled states, over all its element's atoms, and its marks are the means around their 10% and 90% points. Its count includes its share of the bonds, so a formally empty shell has one too.", "Energies are from the valence-band top, and states are counted down to −12 eV. A shell may have gaps between its marks, so its centre is a mean and needn't be a level. Weight in a distant band can pull a mark far out, and the centre too.", "The shares of the highest filled and the lowest empty state are means over any states that are degenerate with them. Those within 0.3 eV can differ, since a flatter band nearby can outweigh that state.", "The rest of the states lies in shells that aren't named, such as most elements' outer s, or in no orbital, as between the atoms.", "The remaining notes are on the crystal's structure and ground state.", "In a crystal of molecules, the gap in r²SCAN+rVV10 was typically 35 to 45% narrower than by G₀W₀ in our tests."], "caution": "Some of these results are doubtful; see the notes after them.", "structure": {"cell": {"a": 4.503, "b": 9.112, "c": 17.648, "beta": 104.69}, "sites": [["C", "4e", 0.0627, 0.0507, 0.359], ["C", "4e", 0.1022, 0.2277, 0.4682], ["C", "4e", 0.11, 0.6303, 0.0921], ["C", "4e", 0.1179, 0.0932, 0.2892], ["C", "4e", 0.3438, 0.6175, 0.8258], ["H", "4e", 0.0445, 0.1877, 0.2526], ["H", "4e", 0.0795, 0.129, 0.0574], ["H", "4e", 0.1487, 0.7222, 0.9464], ["H", "4e", 0.2033, 0.1868, 0.9393], ["H", "4e", 0.226, 0.5515, 0.0626], ["H", "4e", 0.2463, 0.6369, 0.5135], ["H", "4e", 0.2873, 0.1641, 0.506], ["H", "4e", 0.2884, 0.6988, 0.1292], ["H", "4e", 0.373, 0.5159, 0.7193], ["H", "4e", 0.4736, 0.7169, 0.8249], ["N", "4e", 0.0686, 0.6993, 0.4805], ["N", "4e", 0.2061, 0.5819, 0.8814], ["N", "4e", 0.2954, 0.5147, 0.7693], ["Cl", "4e", 0.4946, 0.0122, 0.1112]], "relaxed_in": "r²SCAN+rVV10", "starting_structure": "a measured one from the Crystallography Open Database"}, "values": {"filled_shells": {"C 2p": {"electrons_per_atom": 2.8, "centre_eV": -5.19, "lower_mark_eV": -9.4, "upper_mark_eV": -0.7}, "H 1s": {"electrons_per_atom": 0.6, "centre_eV": -6.44, "lower_mark_eV": -10.3, "upper_mark_eV": -3.3}, "N 2p": {"electrons_per_atom": 3.7, "centre_eV": -5.82, "lower_mark_eV": -9.9, "upper_mark_eV": -1.7}, "Cl 3p": {"electrons_per_atom": 5.7, "centre_eV": -1.23, "lower_mark_eV": -1.8, "upper_mark_eV": -1.0}}, "shares_within_0.3_eV_of_the_valence_band_top_percent": {"C 2p": 89, "N 2p": 6, "Cl 3p": 2, "H 1s": 2, "the rest": 1}, "shares_within_0.3_eV_of_the_conduction_band_bottom_percent": {"C 2p": 53, "N 2p": 34, "H 1s": 1, "the rest": 11}, "shares_of_the_highest_filled_state_percent": {"C 2p": 90, "N 2p": 6, "H 1s": 2, "Cl 3p": 1, "the rest": 1}, "shares_of_the_lowest_empty_state_percent": {"C 2p": 53, "N 2p": 34, "the rest": 12}}, "ground_state": {"method": "r²SCAN+rVV10", "program": "our DFT code", "energy_above_hull_meV_per_atom": 127, "magnetic_order": "none"}, "notes_on_the_results": {"notes": ["What a shell has below the lowest energy that is counted, as in the 2s bands of N, O and F, is left out, so its count can be short. That limit may run through a band here, so the marks and centres of H 1s may depend on it."]}, "run_times": {"this_property": ["Our DFT code, r²SCAN+rVV10 single point with density of states (76 atoms, 54 k-points, 288-point k-mesh for the density of states): 2.0 min on 16 vCPUs (AMD EPYC)."]}}